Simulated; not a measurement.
{"formula": "LaCuZn", "space_group": "P-62m", "property": "relaxed structure and formation energy", "method": {"name": "r²SCAN", "program": "dft", "known_error": "On alloys and other crystals with few anions or none in our tests, it missed measured formation enthalpies by 0.05 eV per atom and volumes by 1.5% on average. Its competing phases and elements may have used any of our builds. Put on one zero, their energies agreed within 0.13 meV per atom in nine of ten, but about one magnetic run in fifty ended in another state."}, "notes": ["A learned potential took the relaxation's first steps, and DFT finished it. No distortion of lower symmetry was looked for, except any that an order of spins or orbitals brings, so the crystal may be unstable against one.", "The hull is built from a list of measured and predicted phases of these elements, in the same method. Most of those were relaxed by a learned potential and then loosely by DFT, which in a few left the potential's cell as it was.", "In our tests the cohesive energies of 22 transition metals missed by 0.4 eV per atom on average, and a compound carries its elements' errors in proportion.", "The states at the Fermi level are averaged over about 0.1 eV.", "A label such as Cu1 counts that element's sites, in the structure's order.", "The formation energy is relative to double hcp La, fcc Cu and hcp Zn."], "values": {"formation_energy_eV_per_atom": -0.26, "energy_above_hull_meV_per_atom": 38, "cohesive_energy_eV_per_atom": 3.36, "band_gap_eV": 0.0, "states_at_fermi_level_per_eV_per_atom": 0.82, "unenhanced_sommerfeld_coefficient_mJ_per_K2_per_mol_of_atoms": 1.93, "density_g_per_cm3": 7.09, "volume_Å3_per_atom": 20.92, "magnetic_order": "none", "dimensions_of_bonding": 3, "is_polar": false, "nearest_neighbours_Å": {"Cu–Zn": 2.62, "La–Cu": 3.0}, "neighbours": {"La": "5 Cu (4 at 3.00 and 1 at 3.05 Å), 6 Zn (2 at 3.31 and 4 at 3.35 Å) and 4 La at 3.78 Å", "Cu1": "6 Zn at 2.62 Å and 3 La at 3.05 Å", "Cu2": "3 Zn at 2.91 Å and 6 La at 3.00 Å", "Zn": "4 Cu (2 at 2.62 and 2 at 2.91 Å), 2 Zn at 2.82 Å and 6 La (2 at 3.31 and 4 at 3.35 Å)"}, "lowest_mixture_of_other_formulas": [{"formula": "LaCu2", "space_group": "P6/mmm", "share_of_atoms": 0.5, "formation_energy_eV_per_atom": -0.195, "structure_is_from": "the Materials Project"}, {"formula": "LaZn2", "space_group": "Imma", "share_of_atoms": 0.5, "formation_energy_eV_per_atom": -0.4, "structure_is_from": "the Materials Project"}], "energy_above_that_mixture_meV_per_atom": 38}, "structure": {"cell": {"a": 7.28, "c": 4.102}, "sites": [["La", "3f", 0.4189, 0, 0], ["Cu", "1a", 0, 0, 0], ["Cu", "2d", "1/3", "2/3", 0.5], ["Zn", "3g", 0.7761, 0, 0.5]], "relaxed_in": "r²SCAN", "before_relaxation": {"source": "a calculated one from the Alexandria database", "space_group": "P-62m", "cell": {"a": 7.318, "c": 4.136}, "sites": [["La", "3f", 0.4163, 0, 0], ["Cu", "1a", 0, 0, 0], ["Cu", "2d", "1/3", "2/3", 0.5], ["Zn", "3g", 0.7713, 0, 0.5]]}}, "notes_on_the_results": {"notes": ["Another structure of this formula, one from Alexandria in space group Pnma, lies 31 meV per atom below the crystal. That structure has a formation energy of −0.290 eV per atom and 20.9 Å³ per atom, and is listed with 12 atoms in its primitive cell. On its own mesh of k-points, that structure's gap is zero in r²SCAN.", "The relaxed crystal is itself among the listed phases, one built by analogy with a form of LaMgCu.", "No lower state came from starting with parallel or opposed spins."]}, "run_times": {"relaxation_and_ground_state": ["The learned potential PET-MAD, first guess at the structure, which DFT may not use (9 atoms): 9 s on 4 vCPUs (Intel Xeon).", "r²SCAN single point, 11 runs: from 16 s (9 atoms, 250 k-points, light settings) to 79 s (18 atoms, 5×5×5 k-mesh, spin-polarised, light settings) on 4 vCPUs (Intel Xeon), summing to 6.7 min.", "r²SCAN single point, 3 runs (18 atoms, spin-polarised, light settings): from 40 s (162 k-points) to 48 s (180 k-points) on 16 vCPUs (Intel Xeon), summing to 2.2 min.", "r²SCAN relaxation (9 atoms, 243 k-points, 6 steps): 43 s on 4 vCPUs (Intel Xeon).", "r²SCAN single point with band energies (9 atoms, 360 k-points, bands at 120 k-points): 25 s on 16 vCPUs (Intel Xeon).", "Together these used 73 vCPU-minutes."]}}